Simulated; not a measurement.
{"formula": "Cu2InAlSeS3", "space_group": "P1", "property": "spin–orbit splittings at the band edges", "method": {"name": "r²SCAN with spin–orbit coupling", "program": "dft", "known_error": "In our tests on 11 semiconductors with no atom heavier than tellurium, r²SCAN's split-off energies were typically 5% under the measured ones (in Carrier and Wei, arXiv:cond-mat/0403409), while its gaps are usually too narrow, and its spin splittings have had only one test against measurement (Sakano et al., arXiv:1205.3005)."}, "notes": ["The bands, and so the gap, were made self-consistent with spin–orbit coupling, with no atom moved.", "The remaining notes are on the crystal's structure and ground state.", "r²SCAN puts Cu's and Ag's filled d levels too high, so such a compound's gap is typically 0.6 to 1.1 eV too narrow, and can close."], "caution": "Some of these results are doubtful; see the notes after them.", "values": {"r²SCAN_gap_without_the_coupling_eV": 1.03, "r²SCAN_gap_with_the_coupling_eV": 1.02, "valence_top_at": "Γ", "conduction_bottom_at": "Γ", "valence_spin_splitting_meV": 2, "valence_spin_splitting_coefficient_α_eV_Å": 0.06, "conduction_spin_splitting_meV": 1, "conduction_spin_splitting_coefficient_α_eV_Å": 0.12}, "structure": {"cell": {"a": 5.475, "b": 5.48, "c": 6.693, "alpha": 113.85, "beta": 114.16, "gamma": 90.2}, "sites": [["Cu", "1a", 0, 0, 0], ["Cu", "1a", 0.2051, 0.7333, 0.4713], ["In", "1a", 0.7318, 0.26, 0.4843], ["Al", "1a", 0.4743, 0.516, 0.9921], ["Se", "1a", 0.5915, 0.1205, 0.7517], ["S", "1a", 0.1282, 0.6495, 0.753], ["S", "1a", 0.337, 0.392, 0.2228], ["S", "1a", 0.8527, 0.857, 0.2225]], "relaxed_in": "r²SCAN", "starting_structure": "a calculated one from the Open Quantum Materials Database"}, "ground_state": {"method": "r²SCAN", "program": "dft", "energy_above_hull_meV_per_atom": 25, "magnetic_order": "none"}, "notes_on_the_results": {"notes": ["r²SCAN's gap with the coupling, 1.02 eV, is well under HSE06's with spin–orbit coupling, 1.87, which can make the spin splittings many times too large.", "Without the coupling, the valence edge at Γ has three levels within 117 meV. With it, the second pair of levels there lies 84 meV lower than the first, and the third 120 meV lower. The closest fit to one threefold level has a split-off energy of 17 meV. That doesn't count as a value, since unrelated levels can fit so small an energy by chance.", "Without the coupling, the conduction edge isn't a threefold level that lies clear of the other bands, so it gets no split-off energy.", "Spins at the valence edge: the band's two branches lie 2.5 meV apart. The edge lies 0.020 Å⁻¹ from Γ, where time reversal makes them meet, and under 1 meV higher than the band there. Near Γ they part by 2αk, with a linear coefficient α of 0.06 eV Å roughly across [1 0 0] and next to nothing along it. The spins mix Rashba's pattern with a radial one. Their component along any one axis makes up at most 68% of their squared length, with each direction of k weighted by its splitting squared.", "Spins at the conduction edge: the band's two branches lie within 1 meV of each other. Near Γ they part by 2αk, with a linear coefficient α of 0.12 eV Å roughly across [1 3 −1] and next to nothing along it. The spins circle round the point at right angles to k, in Rashba's pattern. Their component along any one axis makes up at most 60% of their squared length, with each direction of k weighted by its splitting squared."]}, "run_times": {"this_property": ["r²SCAN+SOC single point with band energies (8 atoms, 72 k-points, with a search for the band edges): 87 s on 16 vCPUs (AMD EPYC)."]}}